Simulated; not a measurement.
{"formula": "Na2Lu2B2TeO10", "space_group": "P2_1/c", "property": "effective masses", "method": {"name": "r²SCAN without spin–orbit coupling or phonons, as the bare bands' conductivity masses, averaged over each edge's carriers at 300 K", "program": "The DFT code and BoltzTraP2 26.3.1", "known_error": "We have no test on bands as narrow as its holes', whose masses depend strongly on the functional, and whose real carriers often hop as small polarons, while in our tests the electrons' masses of 12 semiconductors were 8% off HSE06's."}, "notes": ["A carrier's mass is the harmonic mean over directions.", "The distance to the next band is the least at one k-point, among the states within 0.1 eV of the edge.", "r²SCAN puts lutetium's filled 4f level too high, so it may form the valence top here or mix into it, where a real crystal's doesn't.", "Coordinates of k are in the reciprocal axes of the conventional cell.", "The remaining notes are on the crystal's structure and ground state.", "The gap in r²SCAN is typically 20 to 30% too narrow, by our tests."], "caution": "Some of these results are doubtful; see the notes after them.", "values": {"electron_mass_mₑ": 0.69, "electron_masses_by_direction_mₑ": {"at 4° from the normal to the ab plane": 0.57, "along b": 0.66, "at 4° from a": 0.91}, "electron_density_of_states_mass_mₑ": 0.67, "effective_density_of_conduction_states_at_300_K_per_cm3": 1.4e+19, "conduction_bottom_at": "Γ", "distance_to_the_next_conduction_band_eV": 0.65, "hole_mass_mₑ": 20, "hole_masses_by_direction_mₑ": {"at 7° from a": 10, "along b": 32, "at 7° from the normal to the ab plane": 38}, "hole_density_of_states_mass_mₑ": 21, "effective_density_of_valence_states_at_300_K_per_cm3": 2.5e+21, "valence_top_at": "near k = (0.11, 0.35, −0.37)", "distance_to_the_next_valence_band_eV": 0.0}, "structure": {"cell": {"a": 6.245, "b": 9.818, "c": 6.652, "beta": 103.54}, "sites": [["Na", "4e", 0.4158, 0.1109, 0.8307], ["Lu", "4e", 0.1265, 0.6663, 0.0225], ["B", "4e", 0.3378, 0.1, 0.3727], ["Te", "2a", 0, 0, 0], ["O", "4e", 0.0041, 0.1519, 0.8211], ["O", "4e", 0.1628, 0.6166, 0.3623], ["O", "4e", 0.1964, 0.0612, 0.4911], ["O", "4e", 0.2919, 0.063, 0.1616], ["O", "4e", 0.4774, 0.6718, 0.0516]], "relaxed_in": "r²SCAN", "starting_structure": "a measured one from the Crystallography Open Database"}, "ground_state": {"method": "r²SCAN", "program": "dft", "energy_above_hull_meV_per_atom": 0, "magnetic_order": "none"}, "notes_on_the_results": {"notes": ["The valence band comes within 0.02 eV of its top at a point near k = (0.13, 0.01, −0.29) too.", "HSE06 puts the valence top at zone-boundary point k = (0, 0.5, 0.5), so the holes' masses may differ from these."]}, "run_times": {"this_property": ["r²SCAN single point with band energies, 5 runs (34 atoms, 24 k-points): from 17 s (bands at 50 k-points) to 70 s (bands at 320 k-points) on 16 vCPUs (AMD EPYC), summing to 3.7 min.", "r²SCAN single point with band energies (34 atoms, 24 k-points, bands at 1 k-point): 20 s on 4 vCPUs (AMD EPYC).", "BoltzTraP2, band interpolation and Boltzmann transport (34 atoms, 9 bands, 449 irreducible k-points): 7 s on 4 vCPUs (AMD EPYC).", "Together these used 60 vCPU-minutes."]}}